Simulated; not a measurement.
{"formula": "Zr3Zn2Al", "space_group": "P4/mmm", "property": "plasma frequency and Fermi velocity", "method": {"name": "r²SCAN", "program": "The DFT code and BoltzTraP2 26.3.1", "known_error": "In our tests on 28 metals, its plasma frequencies missed the measured ones by 13% in the median and were mostly too high, most of all in the magnets Fe and FeSn, at 1.7 and 2.6 times the measured."}, "notes": ["BoltzTraP2 interpolated the bands from 1144 irreducible k-points. The sums over the Fermi surface are at 300 K, without spin–orbit coupling. The plasma frequency is Drude's, unscreened. All electrons are taken to have one mean free path λ, which isn't calculated. Correlations that make electrons heavier are left out."], "values": {"plasma_frequency_eV": 3.59, "rms_fermi_velocity_1e5_m_per_s": 3.77, "resistivity_times_mean_free_path_1e-16_ohm_m2": 15.6, "lowest_plasma_frequency_eV": 2.94, "highest_plasma_frequency_eV": 3.88, "resistivity_times_mean_free_path_along_best_axis_1e-16_ohm_m2": 12.6, "resistivity_times_mean_free_path_along_worst_axis_1e-16_ohm_m2": 29.4}, "structure": {"cell": {"a": 3.094, "c": 11.661}, "sites": [["Zr", "1a", 0, 0, 0], ["Zr", "2g", 0, 0, 0.3279], ["Zn", "2h", 0.5, 0.5, 0.1627], ["Al", "1d", 0.5, 0.5, 0.5]], "relaxed_in": "r²SCAN", "starting_structure": "a calculated one from the Alexandria database"}, "ground_state": {"method": "r²SCAN", "program": "dft", "energy_above_hull_meV_per_atom": 52, "magnetic_order": "none"}, "notes_on_the_results": {"notes": ["The plasma frequency is 3.88 eV in the ab plane and 2.94 along c, with a root mean square of 3.59. On their own k-mesh, these sums have 0.65 states per eV and atom at the Fermi level.", "The resistivity times λ is 12.6 × 10⁻¹⁶ Ω m² in the ab plane and 29.4 along c, with a harmonic mean of 15.6."]}, "run_times": {"this_property": ["r²SCAN single point with band energies, 2 runs (6 atoms, 392 k-points): 10 s (bands at 84 k-points) and 14 s (bands at 180 k-points) on 4 vCPUs (AMD EPYC).", "r²SCAN single point with band energies, 5 runs (6 atoms, 392 k-points): from 7 s (bands at 455 k-points) to 15 s (bands at 1,144 k-points) on 16 vCPUs (AMD EPYC), summing to 51 s.", "BoltzTraP2, band interpolation and Boltzmann transport, 4 runs (6 atoms, 5 bands): from 6 s (455 irreducible k-points) to 12 s (1,144 irreducible k-points) on 4 vCPUs (AMD EPYC), summing to 33 s.", "Together these used 17 vCPU-minutes."]}}